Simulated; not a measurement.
{"formula": "LiMnF4", "space_group": "P2_1/c", "property": "effective masses", "method": {"name": "r²SCAN+U without spin–orbit coupling or phonons, as the bare bands' conductivity masses, averaged over each edge's carriers at 300 K", "program": "The DFT code and BoltzTraP2 26.3.1"}, "notes": ["A carrier's mass is the harmonic mean over directions.", "The distance to the next band is the least at one k-point, among the states within 0.1 eV of the edge.", "A density-of-states mass is that of one band with both spins which would hold as many carriers.", "The moments are held in their order, which a real crystal may have lost at 300 K. Another order, even of nearly the same energy, can halve or double a heavy mass.", "These masses can depend strongly on the U, and with the same U two codes differed by a quarter in one of our tests. Real carriers in such a crystal may hop as small polarons, which are left out.", "Coordinates of k are in the reciprocal axes of the conventional cell.", "The remaining notes are on the crystal's structure and ground state.", "In our tests on five chlorides and bromides, the gap in r²SCAN with a U was up to 1.5 eV too narrow. We have tested no fluoride, whose gap may be several eV too narrow.", "r²SCAN+U can choose the wrong magnetic order, or give one to a crystal that really has none."], "caution": "Some of these results are doubtful; see the notes after them.", "values": {"electron_mass_mₑ": 7.3, "electron_masses_by_direction_mₑ": {"at 10° from a": 4.0, "at 10° from the normal to the ab plane": 11, "along b": 15}, "electron_density_of_states_mass_mₑ": 6.8, "effective_density_of_conduction_states_at_300_K_per_cm3": 4.5e+20, "conduction_bottom_at": "near k = (0.52, 0, −0.22)", "distance_to_the_next_conduction_band_of_its_spin_eV": 0.0, "distance_to_the_conduction_bottom_of_the_other_spin_eV": 1.82, "hole_mass_mₑ": 2.9, "hole_masses_by_direction_mₑ": {"at 9° from c": 1.6, "along b": 3.4, "at 9° from the normal to the bc plane": 9.0}, "hole_density_of_states_mass_mₑ": 2.2, "effective_density_of_valence_states_at_300_K_per_cm3": 8e+19, "valence_top_at": "Γ", "distance_to_the_next_valence_band_of_its_spin_eV": 0.88, "distance_to_the_valence_top_of_the_other_spin_eV": 2.08}, "structure": {"cell": {"a": 5.401, "b": 4.626, "c": 5.716, "beta": 113.51}, "sites": [["Li", "2a", 0, 0, 0], ["Mn", "2d", 0.5, 0, 0.5], ["F", "4e", 0.1735, 0.1852, 0.3575], ["F", "4e", 0.3483, 0.7163, 0.6377]], "relaxed_in": "r²SCAN+U (U = 1.7 eV on Mn)", "starting_structure": "a calculated one from the Open Quantum Materials Database"}, "ground_state": {"method": "r²SCAN+U", "program": "dft", "energy_above_hull_meV_per_atom": 0, "magnetic_order": "ferromagnetic", "kind_of_order_is_decided_in_this_method": false}, "notes_on_the_results": {"notes": ["HSE06 puts the conduction bottom at zone-boundary point k = (0.5, 0, 0), so the electrons' masses may differ from these.", "The gap of these bands, 1.97 eV, is well under HSE06's, 3.73, but HSE06 can overstate the gaps of such compounds, so either may be the nearer.", "The remaining notes are on the crystal's structure and ground state.", "The magnetic order is undecided, since the lowest states are too close to rank with confidence.", "The gap depends on the order: in r²SCAN+U and on the same k-points, another state, with opposed spins and no net moment, has a gap that is 0.14 eV wider."], "on_the_method": {"known_error": "We have no test on magnets or on bands as narrow as its electrons', whose masses depend strongly on the functional and the U, and whose real carriers often hop as small polarons."}}, "run_times": {"this_property": ["r²SCAN+U single point with band energies, 6 runs (12 atoms, 288 k-points, spin-polarised): from 11 s (bands at 1 k-point) to 22 s (bands at 306 k-points) on 16 vCPUs (AMD EPYC), summing to 97 s.", "BoltzTraP2, band interpolation and Boltzmann transport (12 atoms, 3 bands, 509 irreducible k-points): 7 s on 4 vCPUs (AMD EPYC).", "Together these used 26 vCPU-minutes."]}}